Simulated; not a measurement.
{"formula": "Ca2MgWO6", "space_group": "P2_1/c", "property": "elastic stiffness", "method": {"name": "r²SCAN, from the stresses under strains of about 1% with the atoms relaxed, at 0 K", "program": "dft", "known_error": "In our tests of r²SCAN on semiconductors and insulators without moments, the bulk modulus was typically 6% from the measured one (167 crystals), and the shear modulus 4%, mostly too high (57)."}, "notes": ["The constants are the independent ones, in Voigt's notation, with x along a and y in the plane of a and b.", "The first three moduli are a polycrystal's, as Hill's means of Reuss's and Voigt's bounds, and they give the sound speeds and the Debye temperature. The hydrostatic bulk modulus is a single crystal's, in the limit of zero pressure. The minimum conductivity is Cahill's estimate of what vibrations alone would carry in the same solid fully disordered, at high temperature, and isn't the crystal's.", "An elastically stable crystal can still have unstable vibrations.", "The values leave out spin–orbit coupling.", "The remaining notes are on the crystal's structure and ground state.", "In a wide-gap oxide of Ti, V, Nb, Ta, Mo or W, the gap in r²SCAN is typically 0 to 15% below the measured edge of absorption, by our tests."], "structure": {"cell": {"a": 5.402, "b": 5.556, "c": 9.396, "beta": 124.95}, "sites": [["Ca", "4e", 0.2362, 0.0509, 0.7478], ["Mg", "2a", 0, 0, 0], ["W", "2d", 0.5, 0, 0.5], ["O", "4e", 0.17, 0.1953, 0.4563], ["O", "4e", 0.2589, 0.7162, 0.4509], ["O", "4e", 0.3483, 0.0276, 0.2595]], "relaxed_in": "r²SCAN", "starting_structure": "a measured one from the Crystallography Open Database"}, "values": {"bulk_modulus_GPa": 150, "shear_modulus_GPa": 86.9, "young_modulus_GPa": 219, "poisson_ratio": 0.26, "elastically_stable": true, "elastic_constants_GPa": {"C11": 260, "C12": 98.8, "C13": 94.0, "C22": 256, "C23": 94.3, "C33": 261, "C44": 106, "C55": 90.9, "C66": 77.2, "C15": 3.5, "C25": -3.3, "C35": 5.5, "C46": 0.6}, "density_g_per_cm3": 5.52, "hydrostatic_bulk_modulus_GPa": 150, "bulk_modulus_bounds_GPa": [150, 150], "shear_modulus_bounds_GPa": [86.3, 87.5], "universal_anisotropy_index": 0.07, "bulk_over_shear_modulus": 1.73, "young_moduli_along_x_y_z_GPa": [207, 203, 211], "linear_compressibilities_along_x_y_z_per_TPa": [2.19, 2.24, 2.23], "longitudinal_sound_speed_km_per_s": 6.94, "transverse_sound_speed_km_per_s": 3.97, "mean_sound_speed_km_per_s": 4.41, "debye_temperature_K": 580, "minimum_lattice_thermal_conductivity_W_per_m_K": 1.6}, "ground_state": {"method": "r²SCAN", "program": "dft", "energy_above_hull_meV_per_atom": 0, "magnetic_order": "none"}, "run_times": {"this_property": ["r²SCAN relaxation in a fixed cell for the elastic constants, 9 runs (20 atoms, 90 k-points): from 9 s (2 steps) to 20 s (4 steps) on 16 vCPUs (AMD EPYC), summing to 2.1 min."]}}